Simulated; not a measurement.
{"formula": "Ti3Fe4Zn", "space_group": "P4/mmm", "property": "optical response and colour of a metal", "method": {"name": "r²SCAN", "program": "dft", "known_error": "In our tests on 21 metals, its reflectance near 633 nm missed the measured one by 4 percentage points in the median, but by 19 to 28 in copper, TiN and AuAl₂, and in an earlier test by 38 in VN."}, "notes": ["The spectrum is that of independent particles, without local fields or spin–orbit coupling. The free electrons' damping isn't calculated, but taken as 0.1 eV. The transitions between bands are smeared by 0.1 eV, and their lifetimes, which would smooth peaks and dips, are left out.", "A reflectance is a flat surface's at normal incidence, and the colour is that of its mirror reflection in daylight. They and ε are means over polarisations. The film is free-standing and has that mean ε, and the sunlight is AM1.5G. The sphere is far smaller than the wavelength, and a value for a range is a mean over photon energy. The dip is the lowest clear local minimum from 390 to 750 nm, and its place is only rough.", "These are the figures of the magnetic order that is given, and can change much with that order. The plasma energy and colour can be far off if the moments are false.", "The lowest plasmon is taken as the first energy at which ε₁ rises through zero with an ε₂ under 2, or under 5 if that zero is sharp. The strongest peak of energy loss can lie far higher. Over 8 eV ε₁ often grazes zero, so the plasmon can be many eV wide, and another zero could have counted. Its energy hasn't been tested against measurement.", "The remaining notes are on the crystal's structure and ground state.", "r²SCAN puts the magnetic metals Cr, Fe and Co too low in energy beside many of their compounds, so one that has been made can seem unstable, most of all where that element is among its competing phases.", "r²SCAN can give a metal moments that are too large, or that the real one lacks, and can choose the wrong order."], "values": {"unscreened_plasma_energy_of_free_electrons_eV": 4.34, "polarisation_of_plasmon_and_onset": "none, as they are those of the mean ε", "lowest_plasmon_eV": 15.21, "interband_onset_eV": null, "reflectance_percent": {"450 nm": 48, "550 nm": 49, "633 nm": 48, "650 nm": 48}, "permittivity_at_633_nm": {"ε1": 3.1, "ε2": 17}, "dip_in_reflectance": {"wavelength_nm": 480, "reflectance_percent": 47}, "interband_ε2": {"0.5 eV": 75, "0.75 eV": 51, "1 eV": 35, "1.25 eV": 25, "1.5 eV": 18, "2 eV": 17, "3 eV": 17, "5 eV": 8.1}, "colour_CIELAB": {"L*": 75, "a*": -1, "b*": 1, "C*": 1}, "sunlight_absorbed_by_an_opaque_piece_percent": 42, "daylight_through_a_10_nm_film_percent": 25, "width_of_hyperbolic_range_eV": 0.0, "absorption_of_a_small_sphere_in_water_um2_per_um3": {"400 to 700 nm": 13, "700 to 1350 nm": 6.3}, "mean_interband_ε2_from_800_to_2500_nm": 39}, "structure": {"cell": {"a": 3.045, "c": 11.619}, "sites": [["Ti", "1a", 0, 0, 0], ["Ti", "2g", 0, 0, 0.2556], ["Fe", "2h", 0.5, 0.5, 0.1287], ["Fe", "2h", 0.5, 0.5, 0.3818], ["Zn", "1b", 0, 0, 0.5]], "relaxed_in": "r²SCAN", "starting_structure": "a calculated one from the Alexandria database"}, "ground_state": {"method": "r²SCAN", "program": "dft", "energy_above_hull_meV_per_atom": 116, "magnetic_order": "ferrimagnetic"}, "notes_on_the_results": {"notes": ["The mean ε₁ first rises through zero at 1.71 eV, but with an ε₂ of 17 that is too damped to count as a plasmon. The lowest zero that is sharp, or has little loss, is the plasmon at 15.21 eV.", "Up to 8 eV, the mean ε₂ of the transitions between bands has a local peak of 5.3 at 6.9 eV. It is already over 1 at 0.3 eV, the lowest energy that is looked at, so no onset is given. A clear window, in which it stays under 1 just above the plasmon, is looked for only where the plasmon lies under 5 eV.", "The absorption of a small sphere of it in water has no strong, clear peak between 0.5 and 5 eV, but rises to 61 μm² per μm³ by 5 eV. The sphere's plasmon needs ε₁ near −3.5 and a small ε₂.", "From 1.66 eV to 1.87 eV, ε₁ is negative for one polarisation and positive for another, and that is the widest of several such stretches. But to count as hyperbolic it has to be larger in size than ε₂ in both, and no such range is 0.05 eV wide. Within that stretch it comes nearest at 1.74 eV, where ε is 1.5 + 17i across c and −1.5 + 16i along c."]}, "run_times": {"this_property": ["r²SCAN single point with independent-particle optics (8 atoms, 768 k-points, 192-point k-mesh for the optics, 131 bands, k·p interpolation between the k-points, spin-polarised): 3.8 min on 4 vCPUs (Intel Xeon)."]}}